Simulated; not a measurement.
{"formula": "La6Ge2C", "space_group": "P2_1/c", "property": "orbital make-up of the electronic states", "method": {"name": "r²SCAN, with Löwdin's projections of the states", "program": "our DFT code", "known_error": "In our tests on 61 crystals, our DFT code and VASP agreed within 0.05 eV on a centre and 1 point on a share nine times in ten, but another choice of orbitals often changes a share by 10 to 60% of itself, and typically moves a centre by 0.1 eV, or by 0.3 for an early metal's d and 0.7 for a metal's p."}, "notes": ["Our DFT code projects the states on free atoms' orbitals, made orthogonal by Löwdin's method, and our own script averages over energy, so counts and shares are approximate.", "A shell's centre is the mean energy of the middle 80% of its filled states, over all its element's atoms, and its marks are the means around their 10% and 90% points. Its count includes its share of the bonds, so a formally empty shell has one too.", "Energies are from the Fermi level, and states are counted down to −12 eV, or −17 for La 5d, Ge 4s, Ge 4p and C 2p. A shell may have gaps between its marks, so its centre is a mean and needn't be a level. Weight in a distant band can pull a mark far out, and the centre too.", "Densities of states are of both spins, and are converged to about 5%, except beside narrow peaks and in dips. Those at the Fermi level are averaged over about 0.1 eV, so beside a steep edge they take in its tail.", "The rest of the states lies in shells that aren't named, such as most elements' outer s, or in no orbital, as between the atoms. Most metals' empty p shells aren't projected on, so their neighbours' counts and shares take in part of that weight.", "The d shell of La is wide enough to take in part of the neighbours' states, so its weight in the filled states and at the Fermi level can be too high.", "The f shell of La is empty in the free atom, so its count is mixed in from other states, and its weight in the filled states and at the Fermi level depends much on the projection.", "The remaining notes are on the crystal's structure and ground state.", "r²SCAN can give a metal moments that are too large, or that the real one lacks, and can choose the wrong order."], "caution": "The crystal's structure or ground state is in some doubt; see the notes after the results.", "structure": {"cell": {"a": 6.715, "b": 8.01, "c": 12.054, "beta": 121.83}, "sites": [["La", "4e", 0.1178, 0.0292, 0.2417], ["La", "4e", 0.2018, 0.6943, 0.0559], ["La", "4e", 0.3781, 0.1613, 0.0537], ["Ge", "4e", 0.3199, 0.1154, 0.749], ["C", "2a", 0, 0, 0]], "relaxed_in": "r²SCAN", "starting_structure": "a calculated one from the Alexandria database"}, "values": {"filled_shells": {"La 5d": {"electrons_per_atom": 2.0, "centre_eV": -1.59, "lower_mark_eV": null, "upper_mark_eV": -0.4}, "La 4f": {"electrons_per_atom": 0.1, "centre_eV": -1.31, "lower_mark_eV": -3.9, "upper_mark_eV": -0.3}, "Ge 4s": {"electrons_per_atom": 1.4, "centre_eV": -7.84, "lower_mark_eV": -8.1, "upper_mark_eV": -7.4}, "Ge 4p": {"electrons_per_atom": 3.0, "centre_eV": -1.69, "lower_mark_eV": -2.7, "upper_mark_eV": -0.9}, "C 2p": {"electrons_per_atom": 3.0, "centre_eV": -1.99, "lower_mark_eV": -2.7, "upper_mark_eV": -1.1}}, "states_at_the_fermi_level_per_eV_per_atom": 0.5, "mean_states_per_eV_per_atom_in_ranges_from_the_fermi_level": {"−1.5 to 0 eV": 0.77, "−0.3 to 0 eV": 0.44, "0 to 0.3 eV": 0.9, "0 to 1.5 eV": 1.12}, "shares_at_the_fermi_level_percent": {"La 5d": 75, "La 4f": 7, "Ge 4p": 5, "C 2p": 3, "Ge 4s": 1, "the rest": 10}, "states_at_the_fermi_level_per_eV_per_atom_of_its_element": {"La 5d": 0.57, "La 4f": 0.052, "Ge 4s": 0.011, "Ge 4p": 0.12, "C 2p": 0.12}}, "ground_state": {"method": "r²SCAN", "program": "our DFT code", "energy_above_hull_meV_per_atom": 16, "magnetic_order": "ferromagnetic", "kind_of_order_is_decided_in_this_method": false}, "notes_on_the_results": {"notes": ["Part of La 5d lies far down, among the s bands, which pull its lower mark down to −5.3 eV, so that isn't given as a value.", "Within 1.5 eV of the Fermi level the density of states, per eV and atom and averaged over about 0.1 eV, is highest (1.47) at the upper end of that range. Within 1.5 eV of the Fermi level it is lowest (0.43) at −0.10 eV.", "The remaining notes are on the crystal's structure and ground state.", "The magnetic order is undecided, since a rougher run with opposed spins, which are slight within the atomic spheres, ended near or below parallel spins and wasn't followed up."]}, "run_times": {"this_property": ["Our DFT code, r²SCAN single point with density of states, with its SCF unconverged (18 atoms, 120 k-points, 560-point k-mesh for the density of states, spin-polarised): 6.5 min on 16 vCPUs (AMD EPYC).", "Our DFT code, r²SCAN single point with density of states (18 atoms, 120 k-points, 560-point k-mesh for the density of states, spin-polarised): 6.7 min on 32 vCPUs (AMD EPYC).", "Together these used 5.3 vCPU-hours."]}}